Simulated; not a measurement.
{"formula": "Ba2Cu2FeF12", "space_group": "P-1", "property": "band gap and magnetic moments under pressure", "method": {"name": "r²SCAN+U (U = 2.5 eV on Fe), from cells of slightly less and more volume with the shape and atoms relaxed, at 0 K", "program": "dft", "known_error": "In our tests of r²SCAN on nine mostly stiff crystals without moments, the gap's dE/d ln V was on average 1.0 eV from the measured one and its dE/dP 7 meV per GPa, though a soft crystal's error per GPa can be many times that, and those tests say nothing of a magnet's slopes."}, "notes": ["The remaining notes are on the crystal's structure and ground state.", "r²SCAN+U can choose the wrong magnetic order, or give one to a crystal that really has none."], "caution": "Some of these results are doubtful; see the notes after them.", "values": {"gap_slope_with_pressure_meV_per_GPa": -2.4, "gap_slope_with_log_volume_eV": 0.15, "least_direct_gap_slope_with_log_volume_eV": 0.14, "log_moment_slope_with_log_volume": -0.01, "hydrostatic_bulk_modulus_GPa": 63.8}, "structure": {"cell": {"a": 5.317, "b": 6.872, "c": 7.36, "alpha": 64.7, "beta": 70.19, "gamma": 73.86}, "sites": [["Ba", "2i", 0.2078, 0.295, 0.2664], ["Cu", "2i", 0.4408, 0.7247, 0.3353], ["Fe", "1a", 0, 0, 0], ["F", "2i", 0.0411, 0.7149, 0.0035], ["F", "2i", 0.0953, 0.888, 0.2657], ["F", "2i", 0.2559, 0.4672, 0.5424], ["F", "2i", 0.3275, 0.8448, 0.5395], ["F", "2i", 0.3777, 0.0201, 0.8479], ["F", "2i", 0.4769, 0.3998, 0.8615]], "relaxed_in": "r²SCAN+U (U = 2.5 eV on Fe)", "starting_structure": "a guess, made by putting other elements into another crystal's structure, and relaxing or resizing it with learned potentials"}, "ground_state": {"method": "r²SCAN+U", "program": "dft", "energy_above_hull_meV_per_atom": 0, "band_gap_eV": 0.14, "magnetic_order": "antiferromagnetic", "kind_of_order_is_decided_in_this_method": false}, "notes_on_the_results": {"notes": ["With 1% less and more volume (steps of 0.01 in ln V), and the shape and atoms relaxed, in the same magnetic order, the pressure changes by +0.66 and −0.62 GPa, which is a bulk modulus of 63.8 GPa. Each 1% of volume changes a by 0.34%, b by 0.22% and c by 0.44%, and the angles too.", "The r²SCAN+U gap changes by −2 meV when squeezed and by +2 meV when stretched, so dE/d ln V is 0.15 eV and dE/dP is −2.4 meV per GPa.", "The least direct gap changes by −1 meV when squeezed and by +1 meV when stretched, so its dE/d ln V is 0.14 eV and its dE/dP is −2.2 meV per GPa.", "The integral of the spin density's size, which is 0.46 μB per atom, changes by +0.01% when squeezed and by −0.01% when stretched, so d ln m/d ln V is −0.01.", "A slope of under 1 eV in the volume is within the method's error, so even its sign is unsure.", "The remaining notes are on the crystal's structure and ground state.", "The magnetic order is undecided, since the lowest states are too close to rank with confidence.", "The crystal has moments on Cu, which has no U, and in our tests on such compounds so narrow a gap in r²SCAN+U was typically a seventh of HSE06's."]}, "run_times": {"this_property": ["r²SCAN+U relaxation in a fixed cell, 11 runs (34 atoms, 100 k-points, spin-polarised): from 59 s (1 step) to 2.1 min (5 steps) on 16 vCPUs (AMD EPYC), summing to 16 min.", "r²SCAN+U single point with band energies, 3 runs (34 atoms, 100 k-points, bands at 173 k-points, spin-polarised): 2.2 to 2.7 min each on 16 vCPUs (AMD EPYC), summing to 7.3 min.", "Together these used 6.3 vCPU-hours."]}}